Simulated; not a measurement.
{"formula": "YPdSn2", "space_group": "P4/nmm", "property": "plasma frequency and Fermi velocity", "method": {"name": "r²SCAN", "program": "The DFT code and BoltzTraP2 26.3.1", "known_error": "In our tests on 28 metals, its plasma frequencies missed the measured ones by 13% in the median and were mostly too high, most of all in the magnets Fe and FeSn, at 1.7 and 2.6 times the measured."}, "notes": ["BoltzTraP2 interpolated the bands from 276 irreducible k-points. The sums over the Fermi surface are at 300 K, without spin–orbit coupling. The plasma frequency is Drude's, unscreened. All electrons are taken to have one mean free path λ, which isn't calculated. Correlations that make electrons heavier are left out."], "caution": "The crystal's structure or ground state is in some doubt; see the notes after the results.", "values": {"plasma_frequency_eV": 4.87, "rms_fermi_velocity_1e5_m_per_s": 8.57, "resistivity_times_mean_free_path_1e-16_ohm_m2": 18.7, "lowest_plasma_frequency_eV": 1.11, "highest_plasma_frequency_eV": 5.92, "resistivity_times_mean_free_path_along_best_axis_1e-16_ohm_m2": 12.8, "resistivity_times_mean_free_path_along_worst_axis_1e-16_ohm_m2": 276}, "structure": {"origin_choice": 2, "cell": {"a": 4.334, "c": 9.971}, "sites": [["Y", "2c", 0.25, 0.25, 0.255], ["Pd", "2c", 0.25, 0.25, 0.8223], ["Sn", "2a", 0.75, 0.25, 0], ["Sn", "2c", 0.25, 0.25, 0.5577]], "relaxed_in": "r²SCAN", "starting_structure": "a calculated one from the Alexandria database"}, "ground_state": {"method": "r²SCAN", "program": "dft", "energy_above_hull_meV_per_atom": 42, "magnetic_order": "none"}, "notes_on_the_results": {"notes": ["The plasma frequency is 5.92 eV in the ab plane and 1.11 along c, with a root mean square of 4.87. On their own k-mesh, these sums have 0.29 states per eV and atom at the Fermi level.", "The resistivity times λ is 12.8 × 10⁻¹⁶ Ω m² in the ab plane and 276 along c, with a harmonic mean of 18.7.", "The remaining notes are on the crystal's structure and ground state.", "The crystal lies 42 meV per atom above another structure of this formula, one from Alexandria in space group Pnma."]}, "run_times": {"this_property": ["r²SCAN single point with band energies, 2 runs (8 atoms, 256 k-points): 25 s (bands at 50 k-points) and 25 s (bands at 126 k-points) on 4 vCPUs (Intel Xeon).", "r²SCAN single point with band energies, 3 runs (8 atoms, 256 k-points): from 11 s to 14 s (both of those: bands at 320 k-points) on 16 vCPUs (Intel Xeon), summing to 37 s.", "BoltzTraP2, band interpolation and Boltzmann transport, 3 runs (8 atoms, 3 bands): from 4 s (126 irreducible k-points) to 5 s (276 irreducible k-points) on 4 vCPUs (AMD EPYC), summing to 14 s.", "Together these used 14 vCPU-minutes."]}}